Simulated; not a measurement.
{"formula": "Co", "space_group": "P6_3/mmc", "property": "sound speeds, the Debye temperature, and rough estimates of the thermal conductivity", "method": {"name": "Christoffel's equation for sound, starting from the crystal as relaxed in r²SCAN", "program": "VASP 6.6.1", "in_general": "The elastic constants, from strained cells in the ground state's own method, give the speeds and the Debye temperature. Cahill's model gives the conductivity of a glass, and Slack's formula a rough one for the crystal, with no scattering calculated and the anharmonicity guessed from Poisson's ratio. In our test on 51 measured crystals, with r²SCAN's elastic constants, Slack's was typically off by a factor of 2.6, either way. The ground state's own program gives the stresses. Our own scripts fit the elastic constants to them, and apply the published formulas."}, "structure": {"cell": {"a": 2.467, "c": 4.017}, "sites": [["Co", "2c", "1/3", "2/3", 0.25]], "relaxed_in": "r²SCAN", "starting_structure": "a measured one from the Crystallography Open Database"}, "values": {"longitudinal_sound_speed_of_a_polycrystal_in_km/s": null, "shear_sound_speed_of_a_polycrystal_in_km/s": null, "Debye_mean_of_the_sound_speeds_in_km/s": null, "highest_sound_speed_in_any_direction_in_km/s": null, "lowest_sound_speed_in_any_direction_in_km/s": null, "acoustic_impedance_of_a_polycrystal_in_MRayl": null, "Debye_temperature_from_the_elastic_constants_in_K": null, "least_lattice_thermal_conductivity_at_300_K_by_Cahill's_model_in_W/(m_K)": null, "lattice_thermal_conductivity_at_300_K_by_Slack's_formula_in_W/(m_K)": null}, "notes_on_the_results": {"notes": ["Sound, from the elastic constants by VASP's r²SCAN: not settled. A strained cell lies 4.2 meV per atom lower than it would if its stress were linear in the strain, so the stresses give no reliable elastic constants. That can happen where a strain lets an open shell's orbitals or spins settle into another state, or where the crystal is near an instability."]}, "run_times": {"this_calculation": ["The learned potential PET-OMat, finite-difference Hessian to precondition DFT's relaxation, 5 runs (2 atoms): 1 to 12 s each on 4 vCPUs (AMD EPYC), summing to 26 s.", "VASP, r²SCAN relaxation in a fixed cell for the elastic constants, 3 runs (2 atoms, 21,780 k-points, spin-polarised, 1 step): 5.8 to 8.0 min each on 16 vCPUs, summing to 21 min.", "VASP, r²SCAN relaxation in a fixed cell for the elastic constants, 2 runs (2 atoms, 21,780 k-points, spin-polarised): 3.9 h (10 steps) and 4.1 h (12 steps) on 32 vCPUs.", "Together these used 261 vCPU-hours."]}}